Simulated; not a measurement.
{"formula": "CaFeSi2O6", "space_group": "C2/c", "property": "relaxed structure and ground state", "method": {"name": "optB88-vdW", "program": "VASP 6.6.1", "in_general": "The crystal is relaxed with density functional theory in VASP, a plane-wave PAW code, using optB88-vdW, a nonlocal van der Waals functional, with spin. DFT starts from a learned potential's guess (PET-MAD or PET-OMat) where that lies near the starting structure, and from the starting structure too where the guess goes far. A few collinear magnetic orders are tried wherever a moment survives, and the relaxation keeps the starting symmetry unless such an order lowers it. All this is at 0 K, for perfectly ordered crystals, without zero-point energy, spin–orbit coupling or a Hubbard U. VASP gives the energies, forces and stresses, and our own optimiser moves the atoms and the cell, with the stress corrected for the finite cutoff.", "caveats": ["This functional's exchange is a GGA's, which makes a magnetic insulator's gap far too narrow, or closes it. In our test rev-vdW-DF2 gave NiCl₂ 1.0 eV, where HSE06 gave 4.2."]}, "notes": ["This functional's exchange is a GGA's, which makes a magnetic insulator's gap far too narrow, or closes it. In our test rev-vdW-DF2 gave NiCl₂ 1.0 eV, where HSE06 gave 4.2."], "caution": "Some of these results are doubtful; see the notes after them.", "structure": {"cell": {"a": 9.973, "b": 8.89, "c": 5.211, "beta": 103.56}, "sites": [["Ca", "4e", 0, 0.1959, 0.25], ["Fe", "4e", 0, 0.5814, 0.25], ["Si", "8f", 0.2106, 0.0967, 0.7673], ["O", "8f", 0.1227, 0.4045, 0.1552], ["O", "8f", 0.1341, 0.252, 0.6694], ["O", "8f", 0.1482, 0.0245, 0.0146]], "relaxed_in": "optB88-vdW", "starting_structure": "a measured one from the Crystallography Open Database", "before_relaxation": {"space_group": "C2/c", "cell": {"a": 9.845, "b": 9.029, "c": 5.245, "beta": 104.78}, "sites": [["Ca", "4e", 0, 0.1997, 0.25], ["Fe", "4e", 0, 0.5925, 0.25], ["Si", "8f", 0.2122, 0.0924, 0.7675], ["O", "8f", 0.1196, 0.4099, 0.1523], ["O", "8f", 0.1372, 0.2464, 0.6768], ["O", "8f", 0.1499, 0.0197, 0.0074]]}}, "values": {"volume_Å3_per_atom": 11.23, "density_g_per_cm3": 3.67, "formation_energy_eV_per_atom": -2.731, "band_gap_eV": 0.26, "least_direct_gap_eV": 0.26, "magnetic_order": "ferromagnetic", "net_spin_moment_μB_per_formula_unit": 4.0, "largest_atomic_spin_moment_μB": 3.4}, "measured": ["Measured at 298 K: a = 9.845 Å, b = 9.029 Å, c = 5.245 Å and β = 104.78° (Redhammer, American Mineralogist, 2006; COD 9010072). The relaxed volume is 0.4% smaller. In the measured cell, the relaxed fractional coordinates put every atom within 0.10 Å of its measured place."], "notes_on_the_results": {"notes": ["Relaxed CaFeSi₂O₆: space group C2/c, 20 atoms in the primitive cell, 11.23 Å³ per atom, 3.67 g/cm³", "Neighbours: Ca has 8 O (4 at 2.33 to 2.34 and 4 at 2.62 to 2.64 Å). Fe has 6 O (2 at 2.10, 2 at 2.12 and 2 at 2.18 Å) [FeO₆ octahedron, angles 84 to 93°]. Si has 4 O at 1.60 to 1.70 Å [SiO₄ tetrahedron, angles 103 to 118°]. O1 has 1 Si at 1.62 Å, 2 Fe at 2.12 and 2.18 Å and 1 Ca at 2.34 Å. O2 has 1 Si at 1.60 Å, 1 Fe at 2.10 Å and 1 Ca at 2.33 Å. O3 has 2 Si at 1.68 and 1.70 Å (134° apart) and 2 Ca at 2.62 and 2.64 Å. The shortest Fe–Fe distance is 2.98 Å, Si–Si 3.12 Å, Ca–Si 3.13 Å, Ca–Fe 3.27 Å and Fe–Si 3.31 Å.", "Formation energy: −2.731 eV per atom, from fcc Ca (space group Fm-3m), ferromagnetic bcc Fe (space group Im-3m), Si (space group Fd-3m) and O₂ molecules.", "Magnetism: undecided, since the lowest states are too close to rank with confidence. One has opposed spins and no net moment, and the results here are for another, which is ferromagnetic, with a net moment of 4.00 μB per formula unit (μ₀M = 0.415 T). The moments within atomic spheres, whose radii are about 0.4 of each atom's shortest bond and so grow with it, are Fe 3.40, O1 0.07, O2 0.04 μB.", "No state is clearly lower than this one, of those found from 11 collinear starts. On the structure relaxed from parallel spins, rougher runs with fewer k-points give the states these energies in meV per Fe, by the share of Fe–Fe pairs that are opposed: none at 2.98 Å and all at 5.88 Å, −4.9; none at 2.98 Å and half at 5.88 Å, −1.8; parallel, 0; half at 2.98 Å and half at 5.88 Å, +80; all at 2.98 Å and none at 5.88 Å, +160. With the full k-points, and relaxed only where that promised a gain, the best other state lies 3.1 meV per Fe lower. That is within these runs' error, and here parallel spins are shown. The list leaves out further states, from +82 up.", "Band gap (optB88-vdW): 0.26 eV, direct, at the zone-boundary point k = (1, 0, 0). Both edges belong to the minority spin. Here k is in the reciprocal axes of the conventional cell."]}, "run_times": {"this_calculation": ["VASP, optB88-vdW single point, 19 runs: from 52 s (20 atoms, 40 k-points, light settings) to 11 min (40 atoms, 54 k-points, spin-polarised) on 32 vCPUs, summing to 82 min.", "The learned potential PET-OMat, finite-difference Hessian to precondition DFT's relaxation (20 atoms): 10 s on 4 vCPUs (AMD EPYC).", "VASP, optB88-vdW relaxation (20 atoms, 90 k-points, spin-polarised, 6 steps): 38 min on 32 vCPUs (AMD EPYC).", "VASP, optB88-vdW single point with band energies (20 atoms, 108 k-points, bands at 200 k-points, spin-polarised): 13 min on 32 vCPUs (AMD EPYC).", "Together these used 71 vCPU-hours."]}}